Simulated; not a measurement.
{"formula": "BaAuSn2Ge", "space_group": "I4mm", "property": "Bader charges", "method": {"name": "r²SCAN, with Bader's analysis of the density", "program": "our DFT code", "known_error": "In our tests on over 100 crystals, our DFT code's and VASP's mean charges of an element differed by 0.01 e in the median, and by about 0.3 e at most, in perchlorates, where our DFT code's match a calculation with all the electrons."}, "notes": ["A Bader charge is not an oxidation state: in a salt it's usually smaller, and in an alloy it also counts how the atoms share the space.", "Our own script averages the atoms' charges, and gives any maximum of the density on a bond between two like atoms of a non-metal or metalloid to those atoms.", "Electrons between the atoms, as in an electride, count as an atom's unless the density has a maximum there.", "The values leave out spin–orbit coupling."], "structure": {"cell": {"a": 4.928, "c": 10.888}, "sites": [["Ba", "2a", 0, 0, 0], ["Au", "2a", 0, 0, 0.3671], ["Sn", "4b", 0, 0.5, 0.2439], ["Ge", "2a", 0, 0, 0.6036]], "relaxed_in": "r²SCAN", "starting_structure": "a calculated one from the Open Quantum Materials Database"}, "values": {"mean_charges_e": {"Ba": 1.3, "Au": -1.02, "Sn": 0.08, "Ge": -0.44}, "mean_basin_volumes_Å3": {"Ba": 27.4, "Au": 28.1, "Sn": 26.2, "Ge": 24.4}}, "ground_state": {"method": "r²SCAN", "program": "our DFT code", "energy_above_hull_meV_per_atom": 22, "magnetic_order": "none"}, "run_times": {"this_property": ["Our DFT code, r²SCAN single point with Bader charges (5 atoms, 800 k-points): 24 s on 4 vCPUs (AMD EPYC)."]}}